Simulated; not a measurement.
{"formula": "RbZn4(BO3)3", "space_group": "P2/c", "property": "point defect", "of": {"defect": "Mn on Zn's site", "site": ["Zn", "4g", 0.209, 0.3348, 0.5609]}, "method": {"name": "HSE06 supercell at one k-point, with the atoms held where r²SCAN left them after a search in PBEsol, and corrected for its size", "program": "VASP 6.6.1, with our DFT code for the band gap and the permittivities, and pydefect 0.10.1 for the correction", "known_error": "Twelve levels of V to Ni in five semiconductors, none an oxide or halide, lay 0.2 eV too near the valence band on average and up to 0.75."}, "notes": ["VASP then ran HSE06 on four of the defect's structures and on the perfect cell, with the atoms held. Those are the states that were stable in r²SCAN or might become so, with any other spin that lay lowest in PBEsol but that neither of the two could hold, and the hybrid hasn't tested any other charge. The valence-band top is the perfect cell's highest level, moved by r²SCAN's step from its k-point to the true top, and the gap of 4.8 eV is HSE06's by our DFT code.", "Only the nearest neighbours are listed, so longer bonds may be left out.", "The remaining notes are on the crystal's structure and ground state.", "The gap in r²SCAN is typically 20 to 30% too narrow, by our tests."], "caution": "Some of these results are doubtful; see the notes after them.", "structure": {"cell": {"a": 6.854, "b": 5, "c": 12.696, "beta": 92.46}, "sites": [["Rb", "2e", 0, 0.2289, 0.25], ["Zn", "4g", 0.209, 0.3348, 0.5609], ["Zn", "4g", 0.487, 0.1494, 0.1246], ["B", "2f", 0.5, 0.6538, 0.25], ["B", "4g", 0.1897, 0.1531, 0.9535], ["O", "2f", 0.5, 0.3773, 0.25], ["O", "4g", 0.0436, 0.2525, 0.8914], ["O", "4g", 0.2628, 0.1057, 0.4381], ["O", "4g", 0.2737, 0.2956, 0.0378], ["O", "4g", 0.4065, 0.2087, 0.669]], "relaxed_in": "r²SCAN", "starting_structure": "a measured one from the Crystallography Open Database"}, "values": {"host_band_gap_eV": 4.76, "stable_charges": [2, 1, 0], "further_charges_may_be_stable": true, "transition_levels": [{"charges": "+2/+1", "above_valence_band_eV": 0.2, "below_conduction_band_eV": 4.56}, {"charges": "+1/0", "above_valence_band_eV": 1.25, "below_conduction_band_eV": 3.52}]}, "ground_state": {"method": "r²SCAN", "program": "our DFT code", "energy_above_hull_meV_per_atom": 4, "magnetic_order": "none"}, "notes_on_the_results": {"notes": ["Charges from +3 to −1 were calculated, in a supercell of 68 atoms whose images lie 8.5 Å apart. There, at one mean-value k-point, away from Γ, VASP relaxed 33 defect structures with PBEsol, and then, with r²SCAN, the best at each charge that the defect held. A relaxation stops, often at its first step in the second functional, once it is predicted to gain under 4 meV more in the first or 8 meV in the second, and that gain is counted. One that runs out of steps may have up to 50 meV left. The size correction (after Kumagai and Oba) uses a static permittivity of 6.7 to 8.2 by axis. Of two sites it is on the one that is lowest at a charge of +3, by 0.34 eV in PBEsol. Its other charges were started only there, and on another site its levels may differ.", "As the Fermi level rises through the gap, the defect's charge goes from +2 to +1, then 0. (+2/+1) lies 0.20 eV above the valence-band top and 4.56 eV below the conduction-band bottom. (+1/0) lies 1.25 eV above the valence-band top and 3.52 eV below the conduction-band bottom. No negative state was found to be stable in the gap.", "Counting from the valence-band top, the study from r²SCAN's energies, in the same gap, has (+2/+1) at 0.79 eV; (+1/0) at 1.66 eV.", "At a charge of +2, with three unpaired electrons and 94% of the atoms' spin on one Mn, it has 5 O at 1.79 to 1.99 Å, where Zn had 4 O at 1.90 to 1.99 Å, and lies 0.3 Å off the site, and 2 O atoms have moved 0.8 to 1.0 Å off their sites. At a charge of +1, with four unpaired electrons and 97% of the atoms' spin on one Mn, it has 4 O at 1.85 to 1.95 Å, where Zn had 4 O at 1.90 to 1.99 Å. At a charge of 0, with five unpaired electrons and 96% of the atoms' spin on one Mn, it has 4 O at 1.99 to 2.07 Å, where Zn had 4 O at 1.90 to 1.99 Å.", "Where Mn has a partly filled d or f shell, its levels are less sure, since its structures and spins come from semilocal functionals, and a hybrid too can misplace such a shell. That near the valence-band top, and at so high a charge, (+2/+1) may not lie in the gap at all, given the error of the correction for the cell's size.", "These further numbers aren't settled. A state at a charge of +3 isn't counted, since a carrier is held only weakly or loosely, and a distortion that wasn't calculated might trap it. If it is counted, then by HSE06's own states, at +3, +2, +1 and 0, (+3/+2) lies 0.07 eV above the valence-band top. The energy of so spread a hole depends on the cell. At its one k-point, the perfect crystal's highest filled level lies 0.10 eV below the valence-band top, and the hole gains up to 0.15 eV by exchange with itself.", "In the study in r²SCAN, the last hole at a charge of +2 is bound hardly more deeply, if at all, than one that traps itself in the perfect crystal, which gains 0.70 eV with its self-interaction avoided. So it may belong or pass to the host, and that charge may not be stable. HSE06 often makes so wide a gap too narrow, by a few tenths of an eV or, in the widest, by over 2 eV, so levels may lie further from one edge or both than is given, and one just inside the true gap may be missed."]}, "run_times": {"this_property": ["Our DFT code, r²SCAN single point (34 atoms, 24 k-points): 45 s on 4 vCPUs (Intel Xeon).", "Our DFT code, HSE06 single point with band energies (34 atoms, 18 k-points, bands at 1 k-point): 2.6 min on 16 vCPUs (Intel Xeon).", "Our DFT code, r²SCAN single point with band energies (34 atoms, 50 k-points, bands at 4 k-points): 18 s on 16 vCPUs (Intel Xeon).", "Our DFT code, r²SCAN DFPT Γ-point phonons, permittivity and Born charges with their ground state (34 atoms, 24 k-points, further k-points of its own for the field's response): 3.3 min on 16 vCPUs (Intel Xeon).", "pydefect, finite-size charge corrections, 35 runs: 2 to 3 s each on 4 vCPUs, summing to 86 s.", "Its runs, timed or not, include those on the perfect crystal, and the semilocal search for the defect's structures."]}}